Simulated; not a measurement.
{"formula": "KNa2GdBr6", "space_group": "R3", "property": "Mössbauer parameters", "of": {"nucleus": "155Gd"}, "method": {"name": "r²SCAN+rVV10", "program": "dft", "known_error": "In our tests its isomer shifts missed 17 measured ones by 0.02 mm/s on average, of a range of 0.7."}, "notes": ["The parameters are for atoms at rest. Velocities are for the γ ray of 86.5 keV. The coupling is eQVzz, for the ground level's tabulated quadrupole moment Q of +1270 mb (Stone, IAEA, INDC(NDS)-0833, 2021).", "The isomer shift is against a source in SmPd₃, from the density at the nucleus by a straight line that is fitted to the measured shifts of 17 sites. Thirteen of those sites are in closely related silicides, and none is in an oxide. In our tests on three metals, Vzz was 0.4 to 1.6 times the measured one.", "Spin–orbit coupling is left out, which can move the gradients at and beside Gd. In our tests it moved some heavy elements' by next to nothing, and Bi's in Bi₂Se₃ by over half.", "The gradients are those of the magnetic state, whose order, uneven filling of the orbitals or slight distortion can give a site a gradient or an asymmetry that the structure's symmetry forbids.", "The remaining notes are on the crystal's structure and ground state.", "The gap of a halide in r²SCAN+rVV10 is typically 25 to 35% too narrow, by our tests.", "r²SCAN+rVV10 can choose the wrong magnetic order, or give one to a crystal that really has none."], "caution": "The crystal's structure or ground state is in some doubt; see the notes after the results.", "values": {"sites": {"Gd": {"isomer_shift_mm_per_s": 0.52, "quadrupole_coupling_mm_per_s": -0.24, "Vzz_1e21_V_per_m2": -0.55, "asymmetry": 0, "Vzz_axis": "along c"}}}, "structure": {"cell": {"a": 7.505, "c": 19.925}, "sites": [["K", "3a", 0, 0, 0], ["Na", "3a", 0, 0, 0.279], ["Na", "3a", 0, 0, 0.48], ["Gd", "3a", 0, 0, 0.791], ["Br", "9b", 0.0065, 0.4078, 0.0453], ["Br", "9b", 0.0132, 0.702, 0.8756]], "relaxed_in": "r²SCAN+rVV10", "starting_structure": "a calculated one, made by putting other elements into a structure from the Materials Project or the Crystallography Open Database and relaxing it with the learned potential PET-OMat"}, "ground_state": {"method": "r²SCAN+rVV10", "program": "dft", "energy_above_hull_meV_per_atom": 33, "magnetic_order": "ferromagnetic", "kind_of_order_is_decided_in_this_method": false}, "notes_on_the_results": {"notes": ["No hyperfine field is given, since in our tests at Eu and Gd its contact part was 3 to 8 times the whole measured field.", "The remaining notes are on the crystal's structure and ground state.", "The magnetic order is undecided, since the lowest states are too close to rank with confidence. The spins lie 7.5 Å or more apart and hardly couple, so they would be paramagnetic at all but the lowest temperatures.", "The gap depends on the order: in r²SCAN+rVV10 and on the same k-points, another state, with opposed spins and no net moment, has a gap that is 0.05 eV wider."]}, "run_times": {"this_property": ["r²SCAN+rVV10 single point with electric field gradients (10 atoms, 128 k-points, spin-polarised): 23 s on 16 vCPUs (AMD EPYC)."]}}